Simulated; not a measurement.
{"material": "amorphous SiO₂/largely crystalline HfO₂ with an oxide layer of 50% V and 50% W", "family": "dipole layers between amorphous silica and largely crystalline hafnia", "design": {"dopant": "V", "codopant": "W", "share": 50}, "added_cations_1e14_per_cm2": {"V": 3.63, "W": 3.63}, "method": "Learned potentials made this structure. NEP89 quenched the two films, and PET-MAD relaxed them, and then, with every mass set to 25 u, melted the middle of the stack at 5000 K, held it at 3200 K for 4.5 ps, cooled it to 1400 K in 9 ps and then to 100 K, and relaxed it. r²SCAN at 500 eV (PAW, Γ point, dipole correction) then relaxed it for up to 12 steps, towards 0.12 eV/Å. Atoms tagged 0 stayed where the potentials put them, and those tagged 2 moved as one body. The undoped stacks' and crystalline oxides' values were calculated beforehand in the DFT code, with the same PAW files. A threshold shift is the vacuum step of a blank, which is the same stack with a layer of HfO₂, less this stack's. Each film's order is measured by the strongest Bragg peak of its outermost 12 cations, which is 1 in a perfect crystal. With only that many atoms, even a glass has a sizeable peak by chance. They are mostly atoms that are held during the melt, so either film can be less ordered nearer the layer. A cell counts only if a chain of bonds to oxygen joins the silica to the hafnia. By our own rule, a bond is within 1.25 times the sum of two covalent radii, or 3.1 Å for Ag, Cd, Hg, Tl, Pb, Bi and Po. This test wasn't applied to the blank's cells, or to those of the check against measurements.", "check_against_measurements": "This method missed its check: for six elements, differences between mean shifts were 0.32 V off, where 0.25 was allowed and predicting no change gives 0.44. That supports a large change's direction, and not its size. The other quantities are unchecked. No measured shift was compared for V. No measured shift was compared for W.", "limits": "There is no silicon channel, gate metal or fixed charge, and the layer was put at the interface by hand. The potentials have no explicit long-range electrostatics. PET-MAD's energies favour large dipoles more than r²SCAN's do, so it probably exaggerates differences between layers. The slab's free faces can set its gap. The melt's height is fixed by an assumed volume for each oxide, which the added thickness mostly repeats.", "zero_of_the_shifts": "The blank only adds HfO₂ to HfO₂, which should shift nothing, yet its vacuum step lies 0.26 ± 0.05 V from that of the stack with no layer, for an unknown cause. So the zero of these shifts is unsure by about that much, and those from the blank were mostly more negative than the measured ones. This layer's mean shift is negative from the blank and positive from the stack with no layer, so the calculation doesn't show which way it moves a threshold.", "threshold_shift_of_all_cells_V": {"mean": -0.227, "standard_error": 0.069, "cells": 107, "mean_from_the_stack_with_no_layer": 0.031}, "r2SCAN": {"vacuum_step_hafnia_less_silica_eV": -0.989, "slab_gap_eV": 2.834, "highest_filled_state_shares": {"O": 0.95, "Si": 0.0, "Hf": 0.05, "V": 0.0, "W": 0.0}, "lowest_empty_state_shares": {"O": 0.24, "Si": 0.0, "Hf": 0.04, "V": 0.7, "W": 0.01}, "threshold_shift_V": -0.363, "largest_force_left_eV_per_angstrom": 0.117, "dopants": {"V": {"effective_coordination_number": 3.62, "oxygen_bond_angstrom": 1.712, "share_of_its_oxygens_on_Si": 0.13, "share_of_its_oxygens_on_Hf": 0.53}, "W": {"effective_coordination_number": 4.25, "oxygen_bond_angstrom": 1.821, "share_of_its_oxygens_on_Si": 0.0, "share_of_its_oxygens_on_Hf": 0.56}}, "strongest_Bragg_peak_of_the_outermost": {"Hf": 1.0, "Si": 0.66}, "fewest_bonds_to_cut_to_part_the_films": 4, "Si_O_Si_bridges": 46, "oxygens_on_one_Si": 4, "O_O_bonds": 0}, "structure_from_the_learned_potentials": {"cell_angstrom": [10.5, 10.5, 30.0], "elements": "O O O O Si O O Si O Si O Si O O O O O Si Si O O Si Si Si O Si O O O Si O O O Si Si O O O Si O Si O O Si O Si O O Si O O O O O Si O O O O O O Si O Si Si O O O Si O O Si O O Hf O O O O O Hf O Hf Hf O O O Hf Hf O Hf Hf O O Hf Hf O O O O O O O O O Hf O O Hf Hf O O O O O O O Hf O O O Hf Hf Hf O Hf Hf O O O Hf O O O Hf O O O Hf O Hf O Hf O O O V O O O W O V O O O O V V W O O W O O O O O O O O O O W", "tags": "111010101100111010101010011111110101000001110000000000011001110011110001112212122212112122222111111122121221212212112121112111222212211221112122111111111111111111111111111111", "positions_angstrom": [[2.772, 6.082, 11.313], [7.612, 8.08, 9.581], [9.745, 2.264, 11.837], [5.884, 2.443, 5.329], [0.665, 1.784, 11.221], [0.564, 1.267, 5.244], [6.959, 2.331, 11.654], [8.22, 1.629, 8.129], [9.021, 6.001, 8.943], [3.757, 5.444, 10.24], [4.979, 0.571, 7.094], [3.121, 4.092, 7.512], [6.793, 7.986, 12.156], [0.426, 9.429, 9.533], [8.119, 9.736, 14.136], [8.508, 2.124, 5.089], [9.07, 9.333, 11.3], [9.2, 8.319, 5.706], [1.591, 8.923, 8.66], [8.0, 7.351, 5.1], [5.704, 0.804, 9.773], [5.835, 0.018, 8.347], [8.034, 8.087, 11.168], [1.862, 1.843, 8.606], [3.276, 1.653, 5.46], [4.406, 7.843, 8.849], [8.463, 1.945, 9.639], [3.094, 5.043, 8.813], [0.387, 5.347, 10.722], [1.239, 6.352, 11.691], [8.419, 4.284, 10.82], [0.996, 7.897, 11.332], [7.012, 6.582, 7.377], [9.304, 5.56, 10.471], [3.934, 6.487, 5.998], [3.02, 8.633, 9.291], [9.583, 1.3, 7.326], [5.411, 6.386, 5.304], [4.66, 1.943, 6.278], [0.157, 7.94, 5.057], [6.974, 6.236, 5.776], [0.981, 0.258, 11.592], [3.171, 1.922, 9.543], [8.389, 2.707, 11.048], [1.915, 0.639, 7.514], [9.534, 1.0, 5.722], [1.792, 3.168, 7.644], [2.84, 7.321, 5.139], [8.152, 7.243, 8.337], [7.395, 0.229, 7.941], [2.162, 9.77, 5.253], [4.149, 7.168, 7.44], [7.429, 4.682, 5.457], [3.195, 5.057, 6.224], [1.643, 8.293, 5.636], [4.383, 1.7, 11.854], [4.794, 6.671, 9.895], [9.048, 9.944, 5.455], [7.467, 2.858, 7.371], [4.116, 9.04, 13.73], [4.242, 4.03, 10.836], [5.838, 1.188, 11.368], [4.41, 3.12, 7.368], [1.981, 0.748, 5.869], [3.408, 2.638, 11.022], [0.599, 1.853, 9.583], [5.473, 8.989, 8.595], [1.917, 2.732, 11.67], [7.337, 3.072, 5.763], [9.196, 7.953, 7.309], [1.437, 8.235, 7.233], [0.206, 9.322, 11.451], [4.075, 3.223, 21.349], [0.627, 8.649, 21.241], [2.283, 0.515, 24.515], [0.531, 6.914, 24.94], [1.292, 5.493, 17.995], [2.287, 9.762, 22.931], [7.426, 10.167, 17.456], [5.784, 9.769, 22.928], [9.282, 0.516, 24.513], [5.784, 7.242, 23.128], [9.455, 10.4, 20.8], [5.783, 0.519, 24.512], [4.077, 8.508, 21.311], [6.192, 10.498, 12.329], [5.783, 1.992, 23.122], [5.909, 10.115, 20.869], [7.535, 8.356, 23.411], [7.534, 4.474, 24.884], [5.783, 5.768, 24.516], [0.535, 3.102, 23.413], [4.035, 4.473, 24.888], [6.636, 5.425, 16.778], [6.19, 9.109, 13.663], [9.433, 4.433, 20.758], [4.112, 0.473, 20.762], [0.458, 3.276, 21.394], [4.033, 6.34, 17.848], [6.109, 6.157, 19.852], [0.534, 4.472, 24.885], [9.284, 7.237, 23.119], [5.757, 8.809, 19.132], [7.537, 6.916, 24.938], [0.406, 8.058, 17.774], [7.534, 3.106, 23.411], [2.284, 7.234, 23.125], [0.671, 2.359, 17.355], [4.032, 8.354, 23.415], [7.545, 7.526, 19.497], [7.534, 9.724, 24.886], [0.532, 9.721, 24.882], [5.509, 10.124, 15.589], [2.284, 1.985, 23.124], [2.425, 7.998, 19.33], [9.026, 6.277, 20.028], [4.032, 6.914, 24.943], [5.624, 4.357, 20.78], [9.285, 1.988, 23.124], [10.075, 10.265, 15.883], [0.865, 5.658, 20.665], [2.258, 4.168, 20.844], [4.033, 3.105, 23.413], [9.322, 9.449, 17.555], [3.772, 5.586, 20.619], [0.37, 7.346, 19.733], [2.283, 5.765, 24.517], [5.783, 4.52, 22.93], [4.033, 1.665, 24.939], [4.035, 9.723, 24.888], [2.455, 9.95, 20.696], [7.532, 1.666, 24.937], [9.281, 9.765, 22.928], [9.222, 8.797, 19.597], [4.288, 7.275, 19.768], [9.284, 4.514, 22.927], [0.534, 1.663, 24.943], [5.333, 3.755, 18.818], [2.302, 7.645, 17.089], [3.026, 4.383, 13.814], [9.283, 5.768, 24.511], [7.272, 8.497, 21.29], [0.534, 8.351, 23.41], [2.286, 4.514, 22.932], [3.066, 0.933, 15.042], [5.19, 0.804, 18.095], [1.07, 1.468, 18.831], [9.775, 3.745, 18.917], [4.267, 3.929, 16.242], [3.952, 8.971, 17.057], [3.535, 9.819, 15.261], [8.893, 6.748, 11.469], [1.865, 5.181, 14.509], [8.079, 7.654, 17.574], [2.515, 6.342, 15.612], [0.172, 9.212, 13.225], [7.529, 3.707, 21.156], [9.651, 9.267, 14.552], [5.717, 9.978, 17.418], [0.175, 4.267, 17.333], [7.605, 0.639, 20.778], [6.696, 7.535, 15.059], [7.984, 6.465, 15.698], [2.123, 0.185, 18.653], [1.95, 8.936, 15.592], [2.062, 2.772, 19.424], [9.28, 5.252, 16.808], [9.412, 7.669, 15.297], [0.839, 4.152, 15.583], [8.161, 5.358, 14.422], [9.864, 0.549, 18.791], [0.833, 0.745, 20.769], [0.943, 6.029, 13.246], [5.061, 4.851, 17.413]]}, "structure_after_r2SCAN": {"cell_angstrom": [10.5, 10.5, 30.0], "elements": "O O O O Si O O Si O Si O Si O O O O O Si Si O O Si Si Si O Si O O O Si O O O Si Si O O O Si O Si O O Si O Si O O Si O O O O O Si O O O O O O Si O Si Si O O O Si O O Si O O Hf O O O O O Hf O Hf Hf O O O Hf Hf O Hf Hf O O Hf Hf O O O O O O O O O Hf O O Hf Hf O O O O O O O Hf O O O Hf Hf Hf O Hf Hf O O O Hf O O O Hf O O O Hf O Hf O Hf O O O V O O O W O V O O O O V V W O O W O O O O O O O O O O W", "tags": "111010101100111010101010011111110101000001110000000000011001110011110001112212122212112122222111111122121221212212112121112111222212211221112122111111111111111111111111111111", "positions_angstrom": [[2.783, 6.038, 11.327], [7.628, 8.082, 9.593], [9.763, 2.227, 11.839], [5.884, 2.443, 5.329], [0.679, 1.729, 11.232], [0.564, 1.267, 5.244], [6.996, 2.24, 11.693], [8.22, 1.629, 8.129], [9.02, 5.996, 8.956], [3.768, 5.421, 10.243], [4.979, 0.571, 7.094], [3.121, 4.092, 7.512], [6.776, 7.945, 12.156], [0.411, 9.307, 9.59], [8.131, 9.569, 14.238], [8.508, 2.124, 5.089], [9.075, 9.282, 11.386], [9.2, 8.319, 5.706], [1.574, 8.837, 8.698], [8.0, 7.351, 5.1], [5.724, 0.741, 9.815], [5.835, 0.018, 8.347], [8.036, 8.05, 11.184], [1.862, 1.843, 8.606], [3.276, 1.653, 5.46], [4.413, 7.825, 8.855], [8.468, 1.928, 9.639], [3.091, 5.035, 8.82], [0.376, 5.31, 10.766], [1.255, 6.27, 11.76], [8.415, 4.241, 10.822], [0.991, 7.827, 11.457], [7.012, 6.582, 7.377], [9.298, 5.525, 10.48], [3.934, 6.487, 5.998], [3.013, 8.576, 9.315], [9.583, 1.3, 7.326], [5.411, 6.386, 5.304], [4.66, 1.943, 6.278], [0.157, 7.94, 5.057], [6.974, 6.236, 5.776], [0.978, 0.202, 11.619], [3.182, 1.916, 9.532], [8.401, 2.663, 11.06], [1.915, 0.639, 7.514], [9.534, 1.0, 5.722], [1.792, 3.168, 7.644], [2.84, 7.321, 5.139], [8.152, 7.243, 8.337], [7.395, 0.229, 7.941], [2.162, 9.77, 5.253], [4.149, 7.168, 7.44], [7.429, 4.682, 5.457], [3.195, 5.057, 6.224], [1.643, 8.293, 5.636], [4.394, 1.67, 11.854], [4.809, 6.648, 9.896], [9.048, 9.944, 5.455], [7.467, 2.858, 7.371], [4.146, 8.816, 13.82], [4.255, 4.001, 10.829], [5.848, 1.118, 11.419], [4.41, 3.12, 7.368], [1.981, 0.748, 5.869], [3.425, 2.607, 11.017], [0.613, 1.8, 9.596], [5.463, 8.984, 8.582], [1.934, 2.681, 11.67], [7.337, 3.072, 5.763], [9.196, 7.953, 7.309], [1.437, 8.235, 7.233], [0.212, 9.258, 11.545], [4.163, 2.987, 21.49], [0.681, 8.415, 21.378], [2.37, 0.284, 24.663], [0.618, 6.683, 25.087], [1.311, 5.313, 18.043], [2.374, 9.531, 23.079], [7.462, 9.886, 17.576], [5.871, 9.538, 23.075], [9.369, 0.286, 24.661], [5.87, 7.011, 23.276], [9.534, 10.14, 20.941], [5.87, 0.288, 24.659], [4.164, 8.262, 21.453], [6.137, 10.448, 12.443], [5.87, 1.761, 23.269], [5.976, 9.848, 21.01], [7.621, 8.125, 23.559], [7.621, 4.243, 25.032], [5.87, 5.538, 24.664], [0.622, 2.871, 23.561], [4.122, 4.242, 25.036], [6.641, 5.225, 16.816], [6.208, 8.987, 13.712], [9.525, 4.201, 20.888], [4.18, 0.222, 20.914], [0.546, 3.052, 21.543], [4.06, 6.043, 18.006], [6.182, 5.907, 19.98], [0.62, 4.241, 25.032], [9.371, 7.006, 23.266], [5.822, 8.547, 19.266], [7.623, 6.685, 25.086], [0.469, 7.849, 17.913], [7.621, 2.875, 23.558], [2.37, 7.004, 23.273], [0.727, 2.128, 17.458], [4.119, 8.123, 23.563], [7.608, 7.277, 19.63], [7.621, 9.493, 25.034], [0.619, 9.49, 25.03], [5.518, 9.91, 15.703], [2.37, 1.754, 23.271], [2.492, 7.756, 19.459], [9.098, 6.05, 20.184], [4.118, 6.684, 25.091], [5.716, 4.114, 20.915], [9.372, 1.757, 23.271], [10.086, 10.115, 16.01], [0.958, 5.416, 20.757], [2.346, 3.925, 20.989], [4.12, 2.874, 23.561], [9.386, 9.212, 17.673], [3.862, 5.348, 20.791], [0.427, 7.116, 19.866], [2.37, 5.534, 24.664], [5.87, 4.289, 23.077], [4.12, 1.434, 25.087], [4.122, 9.492, 25.036], [2.515, 9.732, 20.831], [7.619, 1.435, 25.084], [9.368, 9.534, 23.076], [9.274, 8.562, 19.711], [4.344, 7.026, 19.917], [9.371, 4.284, 23.075], [0.62, 1.432, 25.09], [5.438, 3.518, 18.945], [2.35, 7.349, 17.221], [3.084, 4.173, 13.868], [9.37, 5.537, 24.658], [7.351, 8.24, 21.431], [0.621, 8.12, 23.558], [2.373, 4.283, 23.08], [3.05, 0.648, 15.198], [5.212, 0.507, 18.234], [1.111, 1.262, 18.942], [9.882, 3.533, 19.043], [4.298, 3.657, 16.392], [4.014, 8.67, 17.168], [3.567, 9.543, 15.382], [8.868, 6.7, 11.481], [1.931, 4.977, 14.571], [8.148, 7.387, 17.696], [2.62, 6.095, 15.692], [0.19, 9.175, 13.319], [7.621, 3.475, 21.305], [9.68, 9.141, 14.663], [5.754, 9.705, 17.528], [0.212, 4.052, 17.41], [7.673, 0.371, 20.925], [6.735, 7.381, 15.127], [7.996, 6.309, 15.8], [2.171, -0.026, 18.789], [1.988, 8.659, 15.734], [2.116, 2.556, 19.545], [9.297, 4.993, 16.897], [9.428, 7.552, 15.418], [0.931, 3.957, 15.674], [8.264, 5.245, 14.502], [9.935, 0.307, 18.926], [0.899, 0.509, 20.927], [1.024, 5.878, 13.315], [5.116, 4.594, 17.534]]}, "notes_on_the_results": {"note": "This is one small cell. Its step scatters from cell to cell by 0.6 to 1.2 V, depending on the layer, so only the mean of many is a prediction. A state's shares are as the DFT code divides it among the atoms, and another division would give other shares. In 26 of the 107 cells in the mean, cutting 3 bonds or fewer would part the two films. The other 81 have a mean shift of −0.27 ± 0.08 V."}, "run_times": ["melt and quench of 2 cells with the learned potential PET-MAD, 64 runs (174 atoms): 2,150 to 5,982 s each on 4 vCPUs (AMD EPYC, Intel Xeon).", "r²SCAN relaxation, 128 runs (174 atoms): 134 to 1,128 s each on 16 vCPUs (AMD EPYC, Intel Xeon).", "HSE06 single point (174 atoms): 727 s on 16 vCPUs (AMD EPYC)."]}